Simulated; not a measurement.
{"formula": "KTlSeO4", "space_group": "Cmcm", "property": "refractive index and optical absorption", "method": {"name": "r²SCAN with spin–orbit coupling, by independent particles, with the shift that would give HSE06's gap without the coupling, and without excitons, local fields or phonons", "program": "dft", "known_error": "In our tests it missed 15 measured gaps of compounds of Tl, Pb or Bi by 0.4 eV on average, mostly too low, and eight refractive indices were 4% too high."}, "notes": ["Each transition is smeared by 0.1 eV, which limits how well an onset is placed.", "The remaining notes are on the crystal's structure and ground state.", "The gap in r²SCAN is typically 20 to 30% too narrow, by our tests.", "With spin–orbit coupling a gap in r²SCAN is usually too narrow, so it needn't be nearer the real one than the gap without."], "structure": {"cell": {"a": 6.217, "b": 10.297, "c": 8.195}, "sites": [["K", "4a", 0, 0, 0], ["Tl", "4c", 0, 0.3136, 0.25], ["Se", "4c", 0, 0.6514, 0.25], ["O", "8f", 0, 0.2559, 0.5868], ["O", "8g", 0.2149, 0.5559, 0.25]], "relaxed_in": "r²SCAN", "starting_structure": "a calculated one, made by putting other elements into a structure from the Materials Project or the Crystallography Open Database and relaxing it with the learned potential PET-OMat"}, "values": {"refractive_index_at_long_wavelengths": 1.79, "electronic_permittivity": 3.22, "refractive_index_at_589_nm": 1.83, "refractive_index_at_589_nm_by_polarisation": {"along a": 1.81, "along b": 1.86, "along c": 1.83}, "birefringence_at_long_wavelengths": 0.044, "birefringence_at_589_nm": 0.049, "abbe_number": 28, "onset_of_direct_absorption_at_1_per_μm_eV": 4.84, "onset_above_band_gap_eV": 0.06, "onset_of_direct_absorption_at_10_per_μm_eV": 4.95, "direct_absorption_at_589_nm_per_μm": 0, "efficiency_of_an_ideal_solar_cell_0.5_μm_thick_by_direct_absorption_percent": 0.0}, "ground_state": {"method": "r²SCAN", "program": "dft", "energy_above_hull_meV_per_atom": 10, "magnetic_order": "none"}, "notes_on_the_results": {"notes": ["Every transition is moved up by 0.83 eV, which without the coupling would make the least direct gap 5.20 eV, as in HSE06. The coupling narrows r²SCAN's least direct gap by 0.36 eV, to 4.02 eV, which the shift makes 4.84 eV. It narrows r²SCAN's band gap by 0.24 eV, and the same change turns the 5.03 eV in HSE06 into 4.79 eV.", "Up to 12 eV, the mean ε₂, smoothed by 0.1 eV, has peaks of 2.8 at 6.1 eV, 3.9 at 7.1 eV and 3.7 at 11.2 eV.", "Without the coupling, by the same functional and shift, absorption would reach 1 per μm at 5.20 eV, which is 0.17 eV above its band gap of 5.03 eV; the index at 589 nm would be 1.82; the Abbe number would be 30.6; a film's efficiency would be 0.0%."]}, "run_times": {"this_property": ["r²SCAN single point (14 atoms, 48 k-points): 18 s on 4 vCPUs (Intel Xeon).", "HSE06 single point with band energies (14 atoms, 3×3×3 k-mesh, bands at 6 k-points): 10 s on 16 vCPUs (AMD EPYC).", "r²SCAN+SOC single point with band energies (14 atoms, 48 k-points, with a search for the band edges over many further k-points): 23 s on 16 vCPUs (Intel Xeon).", "r²SCAN+SOC single point with independent-particle optics (14 atoms, 90 k-points, 2,430-point k-mesh for the optics, 228 bands): 6.4 min on 16 vCPUs (AMD EPYC).", "r²SCAN single point with independent-particle optics (14 atoms, 90 k-points, 2,430-point k-mesh for the optics, 114 bands): 38 s on 16 vCPUs (AMD EPYC).", "r²SCAN single point with independent-particle optics (14 atoms, 60 k-points, 30-point k-mesh for the optics, 114 bands, k·p interpolation between the k-points): 46 s on 4 vCPUs (Intel Xeon).", "Together these used 2.1 vCPU-hours."]}}